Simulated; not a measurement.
{"title": "Cr dissolved in TiB₂", "series": ["Cr in conducting borides, oxides and phosphides, between the sites", "Cr in conducting borides, oxides and phosphides, on a metal's site", "Guests in TiB₂, between the sites", "Guests in TiB₂, on the Ti site"], "method": "Plane-wave PAW DFT in our DFT code, in a neutral periodic cell of the ideal crystal, of fixed size, at 0 K, with no zero-point energy or spin–orbit coupling. The learned potential PET-OMat-S 1.0 proposed starting structures, and gives none of the values. r²SCAN relaxed them with quicker settings: a 2×2×2 k-mesh, a smearing of 0.2 eV, coarser grids, larger cores for a host's late metals, and plane waves that fade out around 390 eV. r²SCAN's energies are single points at those structures, on a 6×6×5 mesh (interpolated from a coarser one) with that cutoff at 510 eV and a search for lower electronic and magnetic states, and are extrapolated from a smearing of 0.1 eV to none. PBEsol, RPBE and optB86b-vdW gave single points on the coarse mesh, with spin only where r²SCAN has moments and with those structures stretched to each one's own lattice, and take r²SCAN's correction for the mesh.", "definitions": "A solution energy is that of putting one guest atom in the crystal, and is positive where that costs energy. The guest comes from body-centred cubic Cr, begun antiferromagnetic, whose atoms' moments, in μB, are 2.5 in r²SCAN, 0.0 in PBEsol, 1.4 in RPBE and 0.8 in optB86b-vdW. A removed host atom goes to a reservoir at either of two limits. Each is where the host meets that pure element (hexagonal close-packed Ti; α-rhombohedral B) or, if that comes first, where the other element's vacancies cost nothing. Each method has its own limits, which are named as in r²SCAN. These are outer bounds, which ignore antisites, the host's other compounds and any that the guest would form. A relaxation volume is by how much the defect would swell the crystal at a fixed shape (which the bulk modulus also assumes), from the cell's pressure. The strain energy is roughly what that swelling would take off the solution energy, and hasn't been taken off. A route's highest saddle includes the making of any vacancy, and so is its activation energy in equilibrium, along its easiest direction. Routes and sites that aren't listed aren't compared, and may be lower.", "known_errors": "These solution energies haven't been checked against measurements. Interstitials' barriers in compounds haven't been checked against measurements. In compounds, activation energies were on average 51% off the measured ones, and 9 of 10 were too high. That misses our mark for the values. In tests, a final mesh 1.6 times as dense moved 9 solution energies by 0.03 eV on average (0.9% of their size, and 0.06 eV at most). Cells of twice the size moved 15 solution energies by 0.05 eV on average (1.4% of their size, and 0.19 eV at most). VASP in our DFT code's place moved 9 solution energies by 0.01 eV on average (0.3% of their size, and 0.03 eV at most).", "doubts": ["Some of these results are doubtful; see the notes after them."], "host": {"name": "TiB₂", "structure": "AlB₂ type", "space_group": "P6/mmm (191)", "r²SCAN lattice constants, Å": [3.025, 3.025, 3.222], "r²SCAN bulk modulus, GPa": 263, "supercell": "192 sites, at least 12.1 Å from their images", "formation energy, eV per atom": {"r²SCAN": -1.12, "PBEsol": -1.13, "RPBE": -1.04, "optB86b-vdW": -1.1}, "r²SCAN mean Bader charges, e": {"Ti": 1.54, "B": -0.77}, "r²SCAN chemical potentials, in eV from the pure elements'": {"Ti-rich": {"Ti": 0.0, "B": -1.68}, "B-rich": {"Ti": -3.36, "B": 0.0}}}, "sites": {"on the Ti site": {"solution energy, eV": {"against pure Ti": {"r²SCAN": 2.81, "PBEsol": 2.58, "RPBE": 2.48, "optB86b-vdW": 2.59}, "Ti-rich": {"r²SCAN": 2.81, "PBEsol": 2.58, "RPBE": 2.48, "optB86b-vdW": 2.59}, "B-rich": {"r²SCAN": -0.56, "PBEsol": -0.81, "RPBE": -0.63, "optB86b-vdW": -0.7}}, "agreement": "r²SCAN, PBEsol, RPBE and optB86b-vdW put its value against pure Ti from 2.48 to 2.81 eV, a spread of 12% of r²SCAN's value.", "in r²SCAN": {"guest's nearest atoms' distances, Å": {"B": [2.36, 2.36, 2.36, 2.36, 2.36, 2.36, 2.36, 2.36, 2.36, 2.36, 2.36, 2.36], "Ti": [3.03, 3.03, 3.03, 3.03, 3.03, 3.03]}, "guest's Bader charge, e": 1.1, "guest's Bader volume, Å³": 9.0, "guest's moment, μB": 1.77, "relaxation volume, Å³": -2.0, "guest's moment in the other methods, μB": {"PBEsol": 0.0, "RPBE": 0.95, "optB86b-vdW": 0.0}, "those distances in the perfect crystal, Å": {"B": [2.38, 2.38, 2.38, 2.38, 2.38, 2.38, 2.38, 2.38, 2.38, 2.38, 2.38, 2.38], "Ti": [3.02, 3.02, 3.02, 3.02, 3.02, 3.02]}, "guest's distance from the site, Å": 0.0, "largest move of a host atom, Å": 0.01, "strain energy of the fixed cell, eV": 0.0, "atoms around the guest (x y z from it, Å)": "B 0.00 1.74 1.60; B 0.00 -1.74 -1.60; B 0.00 -1.74 1.60; B -1.50 -0.87 1.60; B -1.50 0.87 1.60; B -1.50 0.87 -1.60; B 0.00 1.74 -1.60; B 1.51 -0.87 1.60; B -1.50 -0.87 -1.60; B 1.51 0.87 1.60; B 1.50 0.87 -1.60; B 1.51 -0.87 -1.60; Ti -3.03 0.00 0.00; Ti -1.51 2.62 0.00; Ti -1.51 -2.62 0.00; Ti 3.03 0.00 0.00; Ti 1.51 -2.62 0.00; Ti 1.51 2.62 0.00; Ti 0.00 0.00 3.23; Ti 0.00 0.00 -3.23"}}, "added, as an interstitial": {"solution energy, eV": {"r²SCAN": 9.66, "PBEsol": 9.26, "RPBE": 9.17, "optB86b-vdW": 9.08}, "agreement": "r²SCAN, PBEsol, RPBE and optB86b-vdW put it from 9.08 to 9.66 eV, a spread of 6% of r²SCAN's value.", "in r²SCAN": {"form": "The guest lies off the sites, 1.1 Å from the nearest.", "guest's nearest atoms' distances, Å": {"Ti": [1.76, 2.29, 2.29], "B": [1.97, 1.97, 2.23, 2.23, 2.23, 2.23]}, "guest's Bader charge, e": 0.23, "guest's Bader volume, Å³": 8.8, "guest's moment, μB": 0.0, "relaxation volume, Å³": 17.1, "atoms around the guest (x y z from it, Å)": "Ti -1.53 0.88 0.00; B 0.63 -0.36 -1.84; B 0.63 -0.36 1.84; B -0.93 -1.18 1.64; B 0.56 1.40 1.64; B -0.93 -1.18 -1.64; B 0.56 1.40 -1.64; Ti 0.65 -2.20 0.00; Ti 2.23 0.53 0.00; B 2.12 -1.22 1.67; B 2.12 -1.22 -1.68; B -2.51 -0.31 1.69; B -0.99 2.33 1.69; B -2.51 -0.31 -1.69; B -0.99 2.33 -1.69; Ti -2.43 -2.02 0.00; Ti 0.53 3.12 0.00; B -2.54 1.47 1.77; B -2.54 1.47 -1.77; Ti -0.96 0.56 3.27; Ti -0.96 0.56 -3.27; B -0.94 -2.94 1.62", "strain energy of the fixed cell, eV": 0.15}}}, "compared": {"Ti-rich": {"lowest of these sites": {"r²SCAN": "Ti site", "PBEsol": "Ti site", "RPBE": "Ti site", "optB86b-vdW": "Ti site"}, "each route's highest saddle over the guest on its lowest site, eV": {"as an interstitial": {"r²SCAN": 7.51, "PBEsol": 7.32, "RPBE": 7.26, "optB86b-vdW": 7.1}, "by Ti vacancies": {"r²SCAN": 10.62, "PBEsol": 11.06, "RPBE": 9.99, "optB86b-vdW": 10.5}}, "lowest of these routes": {"r²SCAN": "as an interstitial", "PBEsol": "as an interstitial", "RPBE": "as an interstitial", "optB86b-vdW": "as an interstitial"}}, "B-rich": {"lowest of these sites": {"r²SCAN": "Ti site", "PBEsol": "Ti site", "RPBE": "Ti site", "optB86b-vdW": "Ti site"}, "each route's highest saddle over the guest on its lowest site, eV": {"as an interstitial": {"r²SCAN": 10.87, "PBEsol": 10.71, "RPBE": 10.37, "optB86b-vdW": 10.39}, "by Ti vacancies": {"r²SCAN": 7.26, "PBEsol": 7.67, "RPBE": 6.89, "optB86b-vdW": 7.21}}, "lowest of these routes": {"r²SCAN": "by Ti vacancies", "PBEsol": "by Ti vacancies", "RPBE": "by Ti vacancies", "optB86b-vdW": "by Ti vacancies"}}}, "notes_on_the_results": {"doubts": ["The route as an interstitial has doubts, which its own record lists.", "The route by Ti vacancies has doubts, which its own record lists."]}, "run_times": ["r²SCAN relaxation of the perfect supercell, in our DFT code (192 atoms): 76 s on 16 vCPUs (AMD EPYC).", "r²SCAN single points at the full cutoff, on the fine mesh with a search for lower electronic states, and on the coarse mesh, in our DFT code (192 atoms): 536 s on 32 vCPUs (Intel Xeon).", "single points in PBEsol, RPBE, optB86b-vdW, in our DFT code (192 atoms): 270 s on 8 vCPUs (Intel Xeon).", "relaxations of a reference crystal or molecule in each functional, in our DFT code, 8 runs (2 to 36 atoms): 7 to 52 s each on 8 vCPUs (AMD EPYC).", "a search for single sites' forms with the learned potential PET-OMat-S 1.0, which only proposes structures (192 atoms): 117 s on 4 vCPUs (AMD EPYC).", "r²SCAN relaxations of one site, in our DFT code (192 atoms): 546 s on 8 vCPUs (AMD EPYC 9755).", "r²SCAN single points at the full cutoff, on the fine mesh with a search for lower electronic states, and on the coarse mesh, in our DFT code, 6 runs (192 to 193 atoms): 33 to 65 s each on one H100.", "single points in PBEsol, RPBE, optB86b-vdW, in our DFT code, 2 runs (192 to 193 atoms): 39 to 51 s each on one H100.", "a search for forms and paths with the learned potential PET-OMat-S 1.0, which only proposes structures (193 atoms): 2,156 s on 8 vCPUs (AMD EPYC).", "a stretch of the search for the lowest path, which is many r²SCAN relaxations and elastic bands, in our DFT code (193 atoms): 616 s on one H100."]}